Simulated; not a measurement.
{"material": "R-3m Sb(0001) on Fd-3m PrPt₂(111)", "family": "joints between two conductors", "design": {"substrate": "PrPt2", "film": "Sb", "fit": 1}, "method": "One abrupt interface between two stoichiometric slabs in vacuum, at 0 K, with the film strained to the substrate. Indices are on the axes of each space group's standard setting. Each crystal was relaxed beforehand in r²SCAN+rVV10 in VASP. The learned potential PET-MAD ranked its faces and endings, and with D3 chose the arrangement, and but for magnetic metals and some other magnets set the film's thinning and inner displacements and each slab's far face, which DFT holds as they are. r²SCAN+rVV10 in our DFT code (PAW, 480 eV, dipole correction) relaxed up to 6 Å on each side of the interface, and the same atoms of each slab alone, for up to three pairs of endings. The values are those of the pair with the highest work of separation less the cost of its two cuts, which is the potential's less what the bare slabs gain in DFT.", "check_against_measurements": {"summary": "The works were compared with published values for 30 pairs. The 6 pairs of solid elements, whose values rest on estimated surface energies, were 0.27 J/m² off (root mean square), but the 24 of a metal on a carbide, nitride or boride, mostly measured as liquid drops and then raised by 28% (the median by which the solid metals' calculated surface energies exceed their liquids' measured surface tensions), were 1.3 J/m² too high on average, and their differences hardly beat predicting none (1.15 against 1.26 J/m²). The work functions of 41 faces, nearly all of elements, were 0.31 eV off, and 0.11 eV too low on average. Works between other compounds, and the distance, are unchecked. About a fifth of the library was added after this comparison: most of its magnets, ordered alloys and semimetals, every crystal of over 24 atoms, and those with Pr, Nd or a noble gas.", "properties": {"work of separation": {"bar": "missed, with an error in a change of 1.18 J/m², against a bar of 0.45 and 1.44 for predicting no change", "least_change_taken_as_resolved": "1.45 J/m²"}, "contact potential": {"bar": "missed, with an error in a change of 0.41 eV, against a bar of 0.30 and 0.82 for predicting no change", "least_change_taken_as_resolved": "0.45 eV"}}}, "warnings": ["The 4f electrons of Pr are held in the core, as for a trivalent atom, by pslibrary's PAW files with an added f projector that was set by agreement with VASP.", "Nothing tests how far the two crystals would react in time, or whether this interface could be grown. Other faces, endings or oxygen contents can give very different values."], "caution": "Some of these results are doubtful; see the notes after them.", "substrate": {"formula": "PrPt2", "space_group": "Fd-3m", "lattice_lengths_A": [7.769, 7.769, 7.769], "face": "(111)", "cells_in_the_ending": 1, "outer_planes_before_relaxing": "Pt, Pr at 0.6 Å, Pt₃ at 2.2 Å", "on_the_relaxed_bare_face": "each element's outermost atom lies at a depth of 0.0 Å for Pt and 0.4 Å for Pr", "bare_work_function_eV": 3.98}, "film": {"formula": "Sb", "space_group": "R-3m", "lattice_lengths_A": [4.33, 4.33, 11.337], "face": "(0001)", "cells_in_the_ending": 1, "outer_planes_before_relaxing": "Sb, Sb at 1.5 Å", "note": "The lattice lengths are the unstrained crystal's, and the bare levels the strained film's.", "bare_work_function_eV": 4.02}, "fit": "7 cells of Sb(0001) on 4 of PrPt₂(111), with [1-540] along [10-1], in 104.5 Å² and 128 atoms; the film is strained by −4.1% and −4.1% in the plane and +5.7% along its normal", "values": {"work_of_separation_J_per_m2": 1.64, "shortest_distance_across_A": 2.49, "contact_potential_eV": 0.04}, "standard_errors": {}, "definitions": {"work_of_separation_J_per_m2": "The energy to part the interface into two relaxed slabs, with the film still strained.", "shortest_distance_across_A": "The shortest distance between an atom of the substrate and one of the film.", "contact_potential_eV": "The film's work function less the substrate's, on the bare faces that join."}, "search": ["the learned potential PET-MAD, with D3's dispersion, relaxed 48 placings of 3 pairs of endings, and has a work of separation of 1.81 J/m² for this one", "PrPt₂ ends, before relaxing and in one cell of its face, in Pt, Pr at 0.6 Å, Pt₃ at 2.2 Å", "Sb ends, before relaxing and in one cell of its face, in Sb, Sb at 1.5 Å", "the potential has no spin, and was given La in place of Pr"], "other_endings": ["in the same DFT with PrPt₂ ending in Pr, Pt at 0.6 Å, Pr at 1.1 Å, Pt₃ at 2.8 Å, which ranks 0.07 J/m² behind: contact potential +0.41 eV and work of separation 1.68 J/m², with a bare work function of 3.61 eV for PrPt₂ and Sb–Pt nearest across (its joined cell's furthest atom, of Sb, moved 2.27 Å; less sure, for a rearranged joined cell)", "in the same DFT with PrPt₂ ending in Pr, Pt₃ at 1.7 Å, which ranks 0.21 J/m² behind: contact potential +1.54 eV and work of separation 1.45 J/m², with a bare work function of 2.49 eV for PrPt₂ and Sb–Pt nearest across (its joined cell's furthest atom, of Sb, moved 2.64 Å; less sure, for a rearranged joined cell)"], "bonding": "shortest distance across 2.49 Å (Sb–Pt, the film's atom first); contacts within 1.17 times their covalent radii and 0.7 Å of both atoms' shortest: Sb–Pt 6.7 per nm² at 2.49–2.71 Å, Sb–Pr 3.8 per nm² at 3.14–3.41 Å", "structure": {"cell_A": [[10.987, 0.0, 0.0], [-5.493, 9.515, 0.0], [0.0, 0.0, 43.2]], "symbols": "Pr Pt Pt Pt Pr Pt Pr Pt Pt Pt Pr Pt Pr Pt Pt Pt Pr Pt Pr Pt Pt Pt Pr Pt Pr Pt Pt Pt Pr Pt Pr Pt Pt Pt Pr Pt Pr Pt Pt Pt Pr Pt Pr Pt Pt Pt Pr Pt Pr Pt Pt Pt Pr Pt Pr Pt Pt Pt Pr Pt Pr Pt Pt Pt Pr Pt Pr Pt Pt Pt Pr Pt Sb Sb Sb Sb Sb Sb Sb Sb Sb Sb Sb Sb Sb Sb Sb Sb Sb Sb Sb Sb Sb Sb Sb Sb Sb Sb Sb Sb Sb Sb Sb Sb Sb Sb Sb Sb Sb Sb Sb Sb Sb Sb Sb Sb Sb Sb Sb Sb Sb Sb Sb Sb Sb Sb Sb Sb", "substrate_atoms": 72, "positions_from_the_learned_potential_A": [[-0.0, 0.01, 7.36], [1.39, 2.38, 8.88], [4.12, 2.37, 8.87], [2.75, 0.01, 8.88], [0.0, 0.0, 10.64], [-0.0, 3.17, 11.15], [2.74, 1.59, 11.71], [-1.37, 3.96, 13.4], [1.37, 3.96, 13.4], [0.0, 1.59, 13.4], [2.75, 1.58, 15.12], [-5.45, 9.5, 15.64], [0.02, 3.18, 16.29], [4.12, 0.76, 17.9], [1.38, 0.81, 17.92], [2.73, 3.17, 17.91], [-0.27, 3.31, 19.8], [2.83, 1.6, 20.17], [-2.75, 4.77, 7.36], [-1.35, 7.13, 8.88], [1.37, 7.13, 8.87], [0.01, 4.77, 8.88], [-2.75, 4.76, 10.64], [-2.75, 7.93, 11.15], [-0.0, 6.35, 11.71], [-4.12, 8.72, 13.4], [-1.37, 8.72, 13.4], [-2.75, 6.34, 13.4], [-0.0, 6.34, 15.12], [-2.75, 4.8, 15.63], [-2.75, 7.93, 16.3], [1.38, 5.55, 17.91], [-1.4, 5.57, 17.9], [0.03, 7.92, 17.92], [-2.76, 7.93, 19.8], [-0.02, 6.28, 20.17], [5.49, 0.01, 7.36], [6.89, 2.38, 8.88], [9.61, 2.37, 8.87], [8.25, 0.01, 8.88], [5.49, 0.0, 10.64], [5.49, 3.17, 11.15], [8.24, 1.59, 11.71], [4.12, 3.96, 13.4], [6.87, 3.96, 13.4], [5.49, 1.59, 13.4], [8.24, 1.59, 15.07], [-0.03, 9.49, 15.64], [5.47, 3.19, 16.29], [9.64, 0.82, 17.8], [6.88, 0.76, 17.8], [8.21, 3.18, 17.8], [5.52, 2.86, 19.81], [8.25, 1.59, 19.99], [2.75, 4.77, 7.36], [4.14, 7.13, 8.88], [6.87, 7.13, 8.87], [5.5, 4.77, 8.88], [2.75, 4.76, 10.64], [2.75, 7.93, 11.15], [5.49, 6.35, 11.71], [1.37, 8.72, 13.4], [4.12, 8.72, 13.4], [2.75, 6.34, 13.4], [5.49, 6.35, 15.12], [2.74, 4.75, 15.65], [2.74, 7.9, 16.29], [6.84, 5.54, 17.92], [4.12, 5.53, 17.9], [5.51, 7.94, 17.9], [2.99, 8.11, 19.81], [5.43, 6.39, 20.16], [-0.4, 7.48, 35.84], [-1.97, 5.67, 34.25], [0.39, 5.22, 31.78], [-1.18, 3.4, 30.2], [-1.97, 5.66, 27.81], [0.37, 5.29, 26.19], [-0.52, 7.46, 24.01], [-1.82, 5.66, 22.12], [6.66, 6.12, 35.84], [5.1, 4.31, 34.25], [7.45, 3.86, 31.78], [5.88, 2.04, 30.2], [5.1, 4.3, 27.81], [7.47, 3.84, 26.18], [6.72, 6.23, 24.0], [5.08, 4.79, 22.27], [-1.18, 3.4, 35.84], [8.23, 1.59, 34.25], [-0.4, 1.14, 31.78], [3.53, 8.83, 30.2], [8.24, 1.59, 27.81], [-0.41, 1.12, 26.18], [-1.01, 3.44, 23.82], [8.24, 1.59, 22.48], [2.74, 4.76, 35.84], [1.17, 2.95, 34.25], [3.53, 2.5, 31.78], [1.96, 0.68, 30.2], [1.17, 2.94, 27.81], [3.47, 2.43, 26.19], [2.74, 4.75, 23.94], [1.6, 2.71, 22.27], [5.88, 2.04, 35.84], [4.31, 0.23, 34.25], [1.17, 9.29, 31.78], [-0.4, 7.47, 30.2], [4.31, 0.23, 27.81], [1.17, 9.31, 26.18], [5.77, 2.16, 23.81], [4.25, 0.36, 22.12], [3.53, 8.84, 35.84], [1.96, 7.02, 34.25], [4.31, 6.57, 31.78], [2.74, 4.76, 30.2], [1.96, 7.02, 27.81], [4.39, 6.54, 26.19], [3.48, 8.68, 23.82], [1.55, 6.77, 22.27], [1.96, 0.68, 35.84], [5.88, 8.38, 34.25], [-2.75, 7.93, 31.78], [6.67, 6.11, 30.2], [5.88, 8.38, 27.81], [-2.75, 7.93, 26.29], [2.04, 0.57, 24.0], [5.8, 8.25, 22.12]], "relaxed_positions_A": [[-0.0, 0.01, 7.36], [1.39, 2.38, 8.88], [4.12, 2.37, 8.87], [2.75, 0.01, 8.88], [0.0, 0.0, 10.64], [0.0, 3.17, 11.15], [2.74, 1.59, 11.71], [-1.37, 3.96, 13.4], [1.37, 3.96, 13.4], [0.0, 1.59, 13.4], [2.74, 1.59, 15.1], [-5.46, 9.51, 15.63], [0.01, 3.19, 16.23], [4.11, 0.75, 17.85], [1.37, 0.82, 17.87], [2.75, 3.17, 17.87], [-0.19, 3.26, 19.65], [2.8, 1.59, 20.1], [-2.75, 4.77, 7.36], [-1.35, 7.13, 8.88], [1.37, 7.13, 8.87], [0.01, 4.77, 8.88], [-2.75, 4.76, 10.64], [-2.75, 7.93, 11.15], [-0.0, 6.35, 11.71], [-4.12, 8.72, 13.4], [-1.37, 8.72, 13.4], [-2.75, 6.34, 13.4], [0.0, 6.34, 15.1], [-2.75, 4.8, 15.63], [-2.75, 7.93, 16.22], [1.39, 5.55, 17.87], [-1.39, 5.57, 17.85], [0.03, 7.92, 17.86], [-2.75, 7.92, 19.65], [-0.02, 6.29, 20.09], [5.49, 0.01, 7.36], [6.89, 2.38, 8.88], [9.61, 2.37, 8.87], [8.25, 0.01, 8.88], [5.49, 0.0, 10.64], [5.49, 3.17, 11.15], [8.24, 1.59, 11.71], [4.12, 3.96, 13.4], [6.87, 3.96, 13.4], [5.49, 1.59, 13.4], [8.24, 1.59, 15.06], [-0.04, 9.49, 15.63], [5.47, 3.17, 16.22], [9.63, 0.82, 17.78], [6.88, 0.77, 17.77], [8.21, 3.17, 17.77], [5.53, 2.94, 19.65], [8.25, 1.58, 19.96], [2.75, 4.77, 7.36], [4.14, 7.13, 8.88], [6.87, 7.13, 8.87], [5.5, 4.77, 8.88], [2.75, 4.76, 10.64], [2.75, 7.93, 11.15], [5.49, 6.35, 11.71], [1.37, 8.72, 13.4], [4.12, 8.72, 13.4], [2.75, 6.34, 13.4], [5.49, 6.34, 15.09], [2.74, 4.76, 15.65], [2.75, 7.92, 16.22], [6.85, 5.53, 17.86], [4.12, 5.54, 17.86], [5.51, 7.94, 17.84], [2.91, 8.05, 19.63], [5.46, 6.39, 20.09], [-0.4, 7.48, 35.81], [-1.97, 5.67, 34.21], [0.38, 5.22, 31.75], [-1.19, 3.4, 30.17], [-1.97, 5.67, 27.78], [0.37, 5.27, 26.14], [-0.51, 7.49, 23.93], [-1.8, 5.69, 22.04], [6.66, 6.12, 35.81], [5.09, 4.31, 34.21], [7.44, 3.86, 31.75], [5.88, 2.04, 30.17], [5.09, 4.31, 27.78], [7.46, 3.85, 26.14], [6.73, 6.23, 23.92], [5.09, 4.76, 22.17], [-1.19, 3.41, 35.81], [8.23, 1.59, 34.21], [-0.4, 1.14, 31.75], [3.52, 8.84, 30.17], [8.23, 1.59, 27.78], [-0.41, 1.13, 26.14], [-1.05, 3.47, 23.79], [8.22, 1.61, 22.45], [2.74, 4.76, 35.81], [1.17, 2.95, 34.21], [3.52, 2.5, 31.75], [1.95, 0.68, 30.17], [1.17, 2.95, 27.78], [3.48, 2.45, 26.14], [2.75, 4.76, 23.85], [1.57, 2.73, 22.19], [5.87, 2.05, 35.81], [4.31, 0.23, 34.21], [1.17, 9.3, 31.75], [-0.4, 7.48, 30.17], [4.31, 0.23, 27.78], [1.16, 9.3, 26.14], [5.74, 2.13, 23.8], [4.21, 0.36, 22.05], [3.52, 8.84, 35.81], [1.95, 7.03, 34.21], [4.31, 6.58, 31.75], [2.74, 4.76, 30.17], [1.95, 7.03, 27.78], [4.36, 6.55, 26.14], [3.5, 8.7, 23.77], [1.58, 6.8, 22.19], [1.95, 0.69, 35.81], [5.87, 8.39, 34.21], [-2.76, 7.94, 31.75], [6.66, 6.12, 30.17], [5.88, 8.39, 27.78], [-2.75, 7.93, 26.23], [2.0, 0.58, 23.94], [5.8, 8.23, 22.02]], "largest_force_eV_per_A": 0.039}, "notes_on_the_results": {"warnings": ["Sb has few states at its Fermi level, which its faces, strain or doping can therefore move, and it's calculated without spin–orbit coupling."]}, "run_times": ["structure search with the learned potential PET-MAD and D3 (128 atoms): 338 s on 16 vCPUs (AMD EPYC).", "r²SCAN+rVV10 relaxation of a slab in our DFT code, 5 runs (56 to 128 atoms): 66 to 667 s each on 16 vCPUs (AMD EPYC).", "r²SCAN+rVV10 single point of a slab in our DFT code, 3 runs (128 atoms): 400 to 541 s each on 60 vCPUs (AMD EPYC, Intel Xeon).", "r²SCAN+rVV10 relaxation of a slab in our DFT code, 2 runs (72 atoms): 702 to 909 s each on 16 vCPUs (AMD EPYC).", "r²SCAN+rVV10 single point of a slab in our DFT code, 2 runs (72 atoms): 1,236 to 1,583 s each on 16 vCPUs (AMD EPYC).", "r²SCAN+rVV10 single point of a slab in our DFT code, 2 runs (56 to 72 atoms): 203 to 307 s each on 16 vCPUs (AMD EPYC)."]}